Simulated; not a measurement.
{"series": "AlH(CH3)2* → Al(CH3)2* + H* on CoAl(110)", "what_changes": "the layer that covers the face", "about": "These values are gathered from the members' own records, and the series may have further members that aren't given here. A pair of members is compared in the methods that have both. The methods disagree on it if two put it in opposite orders, each by more than any stated margin, and it's otherwise too close to tell if one is within that margin. Signs are counted likewise. A percentage is null where the mean size is within the margin. Agreement between methods doesn't show that they're right.", "quantities": [{"quantity": "the top above the free molecule, in eV", "methods_and_checks": ["Plane-wave PAW DFT. rev-vdW-DF2 made the structures and vibrations, from starts that learned potentials proposed, and r²SCAN+rVV10, optB88-vdW and RPBE are single points on those structures. optB88-vdW is close kin to rev-vdW-DF2, so their agreement shows little. RPBE has no dispersion, so it binds large fragments too weakly, to the slab and to each other. A star marks what is adsorbed. Energies are electronic, with no zero-point energy unless they say so. PET-MAD ran with D3 dispersion. A covered cell keeps its whole layer, and no barrier to getting through that is counted. Against 15 barriers of small molecules on Ru, Rh, Ir and NiAl, derived from measurements (three are those of functionals that match molecular beams, one of them RPBE), the mean absolute error was 0.41 eV (46% of the mean size) in rev-vdW-DF2, 0.50 (55%) in r²SCAN+rVV10, 0.35 (39%) in optB88-vdW and 0.16 (18%) in RPBE. On average rev-vdW-DF2 put the 7 from the gas 0.56 eV (77%) too low, the 5 splittings on the surface 0.29 eV (31%) too low and the 3 recombinations 0.28 eV (22%) too high. In rev-vdW-DF2, 29 differences between them of over 0.2 eV (0.87 on average) were 58% off, and 86% had the right sign. So rev-vdW-DF2 missed our pass mark (0.2 eV and 25%, with differences under 50% off and 85% right in sign). RPBE met it. Trends between faces are barely tested. No measured case had a halogen, a precursor or a large ligand, or was on Mo or a silicide. That check is of clean faces. Among spectators only two values were checked, water's binding among O on Ru and CO's barrier to burning among O on Rh (with 0.44 of a layer, against the measured 0.5), and the mean absolute error was 0.18 eV (20% of the mean size) in rev-vdW-DF2, 0.33 (37%) in r²SCAN+rVV10, 0.18 (21%) in optB88-vdW and 0.27 (30%) in RPBE. These are too few for a pass."], "members": [{"member": "none", "rev-vdW-DF2": -2.53, "r²SCAN+rVV10": -2.82, "optB88-vdW": -2.44, "RPBE": -1.8}, {"member": "CH2CHCH2*, 3 in the cell, or 3.3 a nm²", "note": "Its own record lists doubts.", "rev-vdW-DF2": -2.21, "r²SCAN+rVV10": -2.56, "optB88-vdW": -2.14, "RPBE": -0.98}, {"member": "PF3*, 3 in the cell, or 3.3 a nm²", "note": "On the lowest proposed path DFT found no saddle, and its start relaxed straight to the products. Its own record lists doubts.", "r²SCAN+rVV10": -2.69, "optB88-vdW": -2.16, "RPBE": -0.98}, {"member": "CH3*, 6 in the cell, or 6.6 a nm²", "note": "Its own record lists doubts.", "rev-vdW-DF2": -1.63, "r²SCAN+rVV10": -1.88, "optB88-vdW": -1.59, "RPBE": -0.39}, {"member": "CO*, 6 in the cell, or 6.6 a nm²", "note": "On the lowest proposed path DFT couldn't converge this step's saddle, so the barrier is only an estimate, which may be too high or too low. Its own record lists doubts.", "rev-vdW-DF2": -1.81, "r²SCAN+rVV10": -2.18, "optB88-vdW": -1.74, "RPBE": -0.44}, {"member": "Cl*, 6 in the cell, or 6.6 a nm²", "note": "Its own record lists doubts.", "rev-vdW-DF2": -1.79, "r²SCAN+rVV10": -2.04, "optB88-vdW": -1.75, "RPBE": -0.66}, {"member": "Al*, 13 in the cell, or 14.3 a nm²", "note": "Its own record lists doubts.", "rev-vdW-DF2": -1.57, "optB88-vdW": -1.59, "RPBE": -1.02}, {"member": "Co*, 16 in the cell, or 17.6 a nm²", "note": "On the lowest proposed path DFT found no saddle, and its start relaxed straight to the products. Its own record lists doubts.", "optB88-vdW": -1.49, "RPBE": -0.15}]}]}